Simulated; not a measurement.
{"material": "amorphous Sb₃₄Ge₃₂Te₃₄", "family": "selector and phase-change alloys", "design": {"base": "Te", "second": "Sb", "second_percent": 34, "third": "Ge", "third_percent": 32, "fourth": null, "fourth_percent": 0}, "nominal_atomic_percent": {"Ge": 32.0, "Sb": 34.0, "Te": 34.0}, "method": "A learned potential (a NEP) cooled 6 melts of about 100 atoms (starting temperature 1200 K) at 0.7 K/ps, under 0.3 GPa, and another, PET-MAD, annealed them. r²SCAN+rVV10 then relaxed each glass's atoms and volume at 0 K. The melts were cooled under a load, which was chosen to bring six trial glasses near their measured densities. So fast a quench leaves more disorder than a real glass has, and the composition may really crystallise or unmix. The cells were relaxed in r²SCAN+rVV10 at one k-point, without spin, first by VASP and then more tightly by our DFT code, which moved a cell's atoms by up to 0.32 Å. The density, the neighbours, the spectrum and HSE06's levels are our DFT code's, of the cells as it left them. The moduli, the formation energy and any dielectric constant are VASP's, of the cells as VASP had left them. A cell counts as relaxed if no force is over 0.15 eV/Å. A learned potential proposes how the ions follow a strain or a field, and directions in which it slides are pinned. That can leave one cell's modulus a fifth too high. The moduli are Voigt's averages, an upper bound. Neighbours are counted within 0.4 Å of the sum of their covalent radii but not across four-membered rings, and their means are over the atoms. The mean bond length averages each kind of bond's median. The formation energy is from the elements' crystals and molecules, whose runs had their own cutoff and k-meshes, with no correction. The electrons' responses are plain r²SCAN's. The spectrum is our DFT code's, of independent electrons on a 2×2×2 mesh, with the empty bands raised by HSE06's shift. Tauc's line is fitted where α is 100,000 to 400,000 per cm. The index is at 1550 nm, from that spectrum alone. The index leaves out the defects' absorption, below the Tauc gap or under 0.25 eV in r²SCAN. A nearly gapless cell's index can be a fifth from the others'. In plain r²SCAN the mean gap of the cells is 0.36 eV at Γ, but 0.11 eV on the spectrum's mesh, so a gap at Γ can overstate a cell's band gap.", "check_against_measurements": {"summary": "Against measurements on chalcogenide films and glasses, this method's mean error, and its root-mean-square error in a change, were: density 3% low and 4% (32 cases, and 1 with no value); Young's modulus 14% low and 20% (32 cases); index 7% high and 11% (18 cases); dielectric constant κ 4% high and 24% (8 cases, and 2 with no value); Tauc gap 22% low and 29% (27 cases). Over amorphous materials of all sorts, they were 1% high and 2% for 50 bond lengths, and 1% high and 13% for 53 coordination numbers. Between like materials the Tauc gap did no better than predicting no change. There were too few cases to judge dielectric constant κ. No formation energy or thermal conductivity was compared. The check didn't have our DFT code's relaxation, spectra and levels, so the errors with those are untested.", "properties": {"density": {"bar": "met", "least_change_taken_as_resolved": "10%"}, "Young's modulus": {"bar": "missed, with an error in a change of 20%, against a bar of 13% and 44% for predicting no change", "least_change_taken_as_resolved": "22%"}, "refractive index": {"bar": "missed, with an error in a change of 11%, against a bar of 3.5% and 22% for predicting no change", "least_change_taken_as_resolved": "13%"}, "mean bond length": {"bar": "missed, with an error in a change of 2.7% among films, against a bar of 2% and 22% for predicting no change", "least_change_taken_as_resolved": "4%"}, "mean coordination number": {"bar": "missed, with an error in a change of 13% (15% among films), against a bar of 10% and 69% for predicting no change", "least_change_taken_as_resolved": "17%"}}, "failed": {"Tauc gap, between like materials": "an error in a change of 29%, against a bar of 9% and 24% for predicting no change"}}, "density_g_per_cm3": {"mean": 5.739, "standard_error": 0.031, "cells": 6}, "youngs_modulus_gpa": null, "refractive_index": null, "tauc_gap_ev": {"mean": 0.334, "standard_error": 0.033, "cells": 6}, "mean_coordination": {"mean": 3.07, "standard_error": 0.011, "cells": 6}, "mean_bond_length_angstrom": {"mean": 2.732, "standard_error": 0.005, "cells": 6}, "formation_energy_ev_per_atom": {"mean": 0.092, "standard_error": 0.002, "cells": 6}, "reuss_lower_bound_on_youngs_modulus_gpa": null, "neighbours": {"Ge": {"Ge": {"number": 1.24, "median_distance_angstrom": 2.499}, "Sb": {"number": 1.021, "median_distance_angstrom": 2.697}, "Te": {"number": 1.516, "median_distance_angstrom": 2.678}}, "Sb": {"Ge": {"number": 0.961, "median_distance_angstrom": 2.697}, "Sb": {"number": 1.353, "median_distance_angstrom": 2.909}, "Te": {"number": 0.863, "median_distance_angstrom": 2.878}}, "Te": {"Ge": {"number": 1.426, "median_distance_angstrom": 2.678}, "Sb": {"number": 0.863, "median_distance_angstrom": 2.878}}}, "spectrum": {"note": "Near and below the gap it includes the defect states that so fast a quench leaves. There one cell's transition can dominate, and so coarse a mesh can exaggerate it. Points that those lowest transitions dominate are left out.", "photon_energy_ev": [0.8, 1.3, 1.8, 2.3, 2.8, 3.3], "epsilon_2": [12.862, 17.576, 20.521, 21.115, 20.201, 18.303]}, "each_cells_hse06_gap_between_levels_at_gamma_ev": [0.464, 0.572, 0.565, 0.531, 0.523, 0.509], "hse06_shift_of_the_spectrum_ev": 0.219, "each_cells_refractive_index": [4.942, null, 5.696, null, 5.234, 4.851], "notes_on_the_results": {"why_null": "Values of refractive_index and each_cells_refractive_index that aren't known to be sound are left out. Values of youngs_modulus_gpa and reuss_lower_bound_on_youngs_modulus_gpa that aren't known to be sound are left out.", "remarks": ["Cell 1 gave no response to a field. As VASP had left it, its gap in r²SCAN is under 0.25 eV, which is too narrow for a finite field.", "Cell 2 gave no response to a field. As VASP had left it, its gap in r²SCAN is under 0.25 eV on the spectrum's finer mesh, which is too narrow for a finite field, and its response is left out.", "Cell 3 gave no response to a field. As VASP had left it, its gap in r²SCAN is under 0.25 eV, which is too narrow for a finite field.", "Cell 4 gave no response to a field. As VASP had left it, its gap in r²SCAN is under 0.25 eV on the spectrum's finer mesh, which is too narrow for a finite field, and its response is left out.", "HSE06's highest filled and lowest empty levels at Γ may be a defect's.", "HSE06's shift is how much further apart it puts the six levels on each side of the gap, on average, than r²SCAN does.", "Tauc's line is fitted to the cells' mean r²SCAN spectrum of independent electrons, raised by HSE06's shift, where α is 100,000 to 400,000 cm⁻¹.", "The cells that have a spectrum have a mean density of 5.739 g/cm³."]}, "run_times": ["melt and quench on a learned NEP in LAMMPS, and an anneal on PET-MAD-S 1.6, 6 runs (100 atoms): 1,160 to 1,261 s each on 4 vCPUs (AMD EPYC).", "r²SCAN+rVV10 relaxation in our DFT code, 6 runs (100 atoms): 55 to 118 s each on 8 vCPUs (AMD EPYC).", "r²SCAN optical spectrum and HSE06 levels in our DFT code, 6 runs (100 atoms): 119 to 208 s each on 16 vCPUs (AMD EPYC)."]}